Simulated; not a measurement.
{"material": "amorphous SiO₂/largely crystalline HfO₂ with an oxide layer of 75% Ac and 25% Sr", "family": "dipole layers between amorphous silica and largely crystalline hafnia", "design": {"dopant": "Ac", "codopant": "Sr", "share": 25}, "added_cations_1e14_per_cm2": {"Ac": 5.44, "Sr": 1.81}, "method": "Learned potentials made this structure. NEP89 quenched the two films, and PET-MAD relaxed them, and then, with every mass set to 25 u, melted the middle of the stack at 5000 K, held it at 3200 K for 4.5 ps, cooled it to 1400 K in 9 ps and then to 100 K, and relaxed it. r²SCAN at 500 eV (PAW, Γ point, dipole correction) then relaxed it for up to 12 steps, towards 0.12 eV/Å. Atoms tagged 0 stayed where the potentials put them, and those tagged 2 moved as one body. The undoped stacks' and crystalline oxides' values were calculated beforehand in the DFT code, with the same PAW files. A threshold shift is the vacuum step of a blank, which is the same stack with a layer of HfO₂, less this stack's.", "check_against_measurements": "This method missed its check: for six elements, differences between mean shifts were 0.32 V off, where 0.25 was allowed and predicting no change gives 0.44. That supports a large change's direction, and not its size. The other quantities are unchecked. No measured shift was compared for Ac. Measured with Sr alone, in other stacks: the most negative of five caps of unknown dose (Kirsch et al., Applied Physics Letters, 2008), whose shifts were 0.25 to 0.6 V in size (Sivasubramani et al., VLSI Symposium 2007).", "limits": "There is no silicon channel, gate metal or fixed charge, and the layer was put at the interface by hand. The potentials have no explicit long-range electrostatics. PET-MAD's energies favour large dipoles more than r²SCAN's do, so it probably exaggerates differences between layers. The slab's free faces can set its gap. The melt's height is fixed by an assumed volume for each oxide, which the added thickness mostly repeats.", "note": "This is one small glass. Its step scatters from glass to glass by 0.6 to 1.2 V, depending on the layer, so only the mean of many is a prediction. A state's shares are as the DFT code divides it among the atoms, and another division would give other shares.", "zero_of_the_shifts": "The blank only adds HfO₂ to HfO₂, which should shift nothing, yet its vacuum step lies 0.26 ± 0.05 V from that of the stack with no layer, for an unknown cause. So the zero of these shifts is unsure by about that much, and those from the blank were mostly more negative than the measured ones.", "threshold_shift_of_all_cells_V": {"mean": -0.721, "standard_error": 0.079, "cells": 128, "mean_from_the_stack_with_no_layer": -0.456}, "r2SCAN": {"vacuum_step_hafnia_less_silica_eV": 0.059, "slab_gap_eV": 3.835, "highest_filled_state_shares": {"Si": 0.0, "O": 0.95, "Hf": 0.04, "Sr": 0.0, "Ac": 0.0}, "lowest_empty_state_shares": {"Si": 0.25, "O": 0.69, "Hf": 0.01, "Sr": 0.02, "Ac": 0.02}, "threshold_shift_V": -1.602, "largest_force_left_eV_per_angstrom": 0.239, "dopants": {"Ac": {"effective_coordination_number": 5.83, "oxygen_bond_angstrom": 2.549, "share_of_its_oxygens_on_Si": 0.36, "share_of_its_oxygens_on_Hf": 0.64}, "Sr": {"effective_coordination_number": 5.26, "oxygen_bond_angstrom": 2.506, "share_of_its_oxygens_on_Si": 0.7, "share_of_its_oxygens_on_Hf": 0.3}}, "Si_O_Si_bridges": 43, "oxygens_on_one_Si": 10, "O_O_bonds": 0}, "structure_from_the_learned_potentials": {"cell_angstrom": [10.5, 10.5, 29.0], "elements": "Si O Si Si Si O O O O Si O O Si O O O O O Si O O Si O O Si Si O Si O Si O O O O Si O O Si O Si O O O Si Si O Si Si Si O Si O O O Si O O O O O O O O Si O O O O O Si O O Hf O Hf O O O O O O Hf O O O Hf Hf O Hf O O Hf Hf Hf O O Hf O Hf O O Hf Hf Hf O Hf O O O Hf O O Hf Hf Hf O O O O O O Hf O O Hf O O O O O O O O O O Hf O O Hf Hf O O O O Sr O O Sr O O O O O O Ac Ac O O Ac Ac Ac O Ac", "tags": "0000100111000100000111001101100111011011100001101100001110011011110010002212121222122121222221112111211221222211221221211221112222211111121111111111111111111111111", "positions_angstrom": [[8.664, 9.329, 6.113], [10.185, 8.838, 6.052], [7.684, 6.596, 5.966], [7.259, 2.282, 8.392], [8.054, 8.447, 11.626], [2.057, 10.131, 6.034], [5.978, 1.662, 7.598], [3.099, 3.945, 11.85], [5.018, 5.403, 12.939], [2.843, 2.358, 8.971], [9.453, 3.037, 5.119], [3.985, 9.291, 7.509], [4.941, 5.082, 6.139], [9.988, 10.101, 9.819], [10.035, 4.465, 7.368], [1.264, 8.725, 8.098], [8.048, 9.364, 7.633], [1.68, 3.224, 8.165], [7.469, 8.053, 8.432], [1.933, 9.818, 10.492], [3.357, 7.388, 9.221], [2.102, 6.65, 10.058], [6.226, 5.941, 5.623], [8.746, 0.332, 5.502], [5.281, 4.348, 9.021], [4.124, 5.187, 11.655], [8.416, 2.32, 7.276], [8.904, 0.598, 10.583], [4.187, 3.213, 9.052], [5.539, 1.998, 6.052], [4.389, 0.881, 5.782], [2.135, 5.065, 14.167], [9.369, 8.126, 12.596], [7.864, 1.353, 9.593], [3.386, 0.126, 6.823], [2.873, 1.607, 10.437], [1.228, 5.233, 9.786], [2.026, 5.938, 5.986], [7.988, 10.113, 11.537], [3.333, 0.054, 10.781], [6.781, 3.714, 8.98], [6.88, 1.986, 5.129], [7.811, 8.13, 5.365], [4.512, 8.522, 8.81], [0.859, 4.606, 8.282], [8.529, 3.803, 13.066], [9.636, 2.676, 12.941], [1.22, 8.806, 6.476], [2.214, 3.763, 13.218], [5.097, 5.202, 10.364], [9.922, 4.499, 5.739], [8.8, 5.603, 5.344], [1.813, 5.718, 7.587], [5.887, 7.891, 8.292], [10.017, 8.0, 14.167], [0.729, 3.178, 12.815], [6.801, 7.96, 12.491], [4.932, 5.23, 7.743], [3.539, 5.602, 5.521], [0.814, 7.637, 10.293], [1.052, 8.609, 14.167], [0.9, 5.006, 5.223], [4.537, 9.694, 9.999], [0.797, 9.117, 9.611], [7.982, 7.999, 10.016], [9.882, 6.453, 14.643], [4.967, 3.49, 5.828], [1.839, 7.519, 5.733], [2.973, 6.402, 11.452], [8.409, 1.913, 5.705], [7.998, 6.759, 7.58], [3.024, 1.074, 8.067], [6.073, 5.127, 22.355], [7.185, 3.377, 22.065], [3.839, 9.952, 19.725], [9.906, 10.374, 21.867], [7.369, 4.534, 16.127], [7.516, 1.628, 23.879], [3.506, 1.7, 19.275], [4.707, 1.624, 23.831], [9.905, 3.37, 21.863], [3.409, 10.374, 23.454], [8.364, 3.715, 18.613], [1.937, 10.373, 22.062], [7.187, 10.379, 22.065], [2.254, 1.902, 17.613], [0.822, 1.624, 22.344], [5.947, 5.074, 20.223], [0.823, 8.624, 22.347], [2.265, 8.625, 23.876], [2.264, 1.627, 23.87], [8.661, 3.374, 23.452], [0.823, 5.123, 22.345], [9.95, 3.197, 19.679], [9.214, 8.846, 15.328], [9.86, 10.206, 17.589], [6.074, 8.628, 22.353], [8.837, 1.294, 19.652], [9.809, 7.027, 19.678], [0.105, 5.17, 19.967], [4.657, 10.377, 21.871], [4.296, 6.464, 19.856], [5.458, 0.022, 16.438], [8.66, 10.376, 23.454], [7.518, 5.125, 23.881], [4.863, 7.546, 16.547], [9.959, 1.625, 23.823], [4.708, 5.126, 23.829], [1.936, 6.874, 22.063], [6.071, 1.627, 22.354], [4.55, 9.197, 15.118], [0.735, 1.692, 20.285], [3.41, 6.873, 23.455], [3.407, 3.374, 23.454], [10.425, 10.408, 19.615], [9.904, 6.873, 21.863], [4.707, 8.624, 23.826], [0.539, 8.547, 20.259], [2.264, 5.124, 23.875], [3.187, 8.136, 19.856], [1.493, 0.831, 16.049], [8.663, 6.875, 23.455], [7.517, 8.631, 23.88], [2.722, 3.713, 16.867], [4.663, 3.273, 19.725], [1.858, 10.421, 18.765], [4.656, 6.875, 21.87], [9.959, 5.122, 23.82], [4.656, 3.374, 21.871], [1.936, 3.376, 22.058], [9.959, 8.62, 23.823], [10.485, 7.41, 17.744], [8.646, 9.004, 19.472], [5.816, 9.066, 20.169], [4.062, 1.4, 16.594], [8.541, 8.573, 17.308], [0.344, 2.841, 17.842], [7.185, 6.878, 22.07], [7.212, 0.038, 19.728], [7.004, 5.022, 18.057], [5.316, 6.166, 15.295], [7.093, 0.206, 17.741], [9.715, 1.678, 14.231], [2.833, 7.002, 16.352], [5.92, 10.211, 13.174], [5.995, 1.585, 20.251], [9.589, 1.68, 11.58], [3.286, 7.251, 13.779], [5.529, 3.586, 17.95], [6.704, 8.485, 16.518], [3.649, 10.471, 12.352], [5.33, 6.48, 18.149], [4.308, 9.425, 17.83], [2.955, 2.57, 14.033], [1.61, 9.043, 16.872], [8.708, 1.787, 16.528], [6.499, 1.191, 15.176], [8.182, 6.708, 18.399], [4.748, 3.541, 15.598], [1.544, 0.656, 13.729], [1.055, 5.319, 16.386], [3.315, 4.812, 19.688], [7.386, 5.767, 13.969]]}, "structure_after_r2SCAN": {"cell_angstrom": [10.5, 10.5, 29.0], "elements": "Si O Si Si Si O O O O Si O O Si O O O O O Si O O Si O O Si Si O Si O Si O O O O Si O O Si O Si O O O Si Si O Si Si Si O Si O O O Si O O O O O O O O Si O O O O O Si O O Hf O Hf O O O O O O Hf O O O Hf Hf O Hf O O Hf Hf Hf O O Hf O Hf O O Hf Hf Hf O Hf O O O Hf O O Hf Hf Hf O O O O O O Hf O O Hf O O O O O O O O O O Hf O O Hf Hf O O O O Sr O O Sr O O O O O O Ac Ac O O Ac Ac Ac O Ac", "tags": "0000100111000100000111001101100111011011100001101100001110011011110010002212121222122121222221112111211221222211221221211221112222211111121111111111111111111111111", "positions_angstrom": [[8.664, 9.329, 6.113], [10.185, 8.838, 6.052], [7.684, 6.596, 5.966], [7.259, 2.282, 8.392], [7.957, 8.353, 11.536], [2.057, 10.131, 6.034], [5.978, 1.662, 7.598], [3.001, 3.973, 11.659], [4.826, 5.369, 13.043], [2.858, 2.364, 8.98], [9.453, 3.037, 5.119], [3.985, 9.291, 7.509], [4.941, 5.082, 6.139], [9.882, 10.008, 9.722], [10.035, 4.465, 7.368], [1.264, 8.725, 8.098], [8.048, 9.364, 7.633], [1.68, 3.224, 8.165], [7.469, 8.053, 8.432], [1.816, 9.927, 10.407], [3.351, 7.379, 9.159], [2.096, 6.659, 10.015], [6.226, 5.941, 5.623], [8.746, 0.332, 5.502], [5.286, 4.367, 9.045], [4.063, 5.194, 11.662], [8.416, 2.32, 7.276], [8.824, 0.495, 10.516], [4.19, 3.218, 9.019], [5.539, 1.998, 6.052], [4.389, 0.881, 5.782], [2.007, 5.029, 13.954], [9.301, 7.98, 12.378], [7.795, 1.304, 9.562], [3.386, 0.126, 6.823], [2.907, 1.616, 10.434], [1.185, 5.257, 9.763], [2.026, 5.938, 5.986], [7.89, 10.018, 11.441], [3.253, 0.038, 10.768], [6.783, 3.72, 8.959], [6.88, 1.986, 5.129], [7.811, 8.13, 5.365], [4.512, 8.522, 8.81], [0.859, 4.606, 8.282], [8.286, 3.771, 12.473], [9.482, 2.76, 12.638], [1.22, 8.806, 6.476], [1.982, 3.776, 12.947], [5.119, 5.188, 10.414], [9.922, 4.499, 5.739], [8.8, 5.603, 5.344], [1.813, 5.718, 7.587], [5.887, 7.891, 8.292], [9.838, 7.823, 13.96], [0.501, 3.37, 12.406], [6.688, 7.836, 12.33], [4.932, 5.23, 7.743], [3.539, 5.602, 5.521], [0.827, 7.652, 10.289], [0.796, 8.557, 14.054], [0.9, 5.006, 5.223], [4.48, 9.681, 10.001], [0.739, 9.108, 9.584], [7.995, 7.916, 9.948], [9.813, 6.252, 14.337], [4.967, 3.49, 5.828], [1.839, 7.519, 5.733], [2.976, 6.443, 11.386], [8.409, 1.913, 5.705], [7.998, 6.759, 7.58], [3.024, 1.074, 8.067], [5.596, 5.16, 22.078], [6.707, 3.41, 21.788], [3.472, 10.007, 19.454], [9.429, 10.408, 21.59], [7.523, 4.216, 15.808], [7.038, 1.661, 23.602], [3.174, 1.724, 18.981], [4.229, 1.658, 23.554], [9.428, 3.403, 21.586], [2.931, 10.407, 23.177], [7.927, 3.869, 18.439], [1.459, 10.407, 21.785], [6.709, 10.412, 21.788], [1.891, 1.871, 17.347], [0.344, 1.657, 22.067], [5.444, 5.085, 20.022], [0.346, 8.658, 22.07], [1.787, 8.658, 23.6], [1.786, 1.66, 23.593], [8.184, 3.408, 23.175], [0.346, 5.156, 22.068], [9.526, 3.253, 19.403], [8.805, 8.524, 14.999], [9.499, 10.138, 17.286], [5.596, 8.662, 22.076], [8.448, 1.339, 19.282], [9.421, 7.021, 19.417], [-0.254, 5.195, 19.777], [4.18, 10.41, 21.594], [3.863, 6.49, 19.585], [5.109, 0.091, 16.187], [8.183, 10.41, 23.177], [7.04, 5.159, 23.604], [4.735, 7.57, 16.383], [9.481, 1.658, 23.546], [4.23, 5.159, 23.553], [1.458, 6.908, 21.786], [5.593, 1.661, 22.077], [4.379, 9.073, 14.866], [0.292, 1.723, 20.014], [2.932, 6.907, 23.178], [2.929, 3.408, 23.177], [10.012, 10.429, 19.318], [9.426, 6.906, 21.586], [4.23, 8.657, 23.55], [0.099, 8.57, 19.985], [1.787, 5.157, 23.599], [2.76, 8.188, 19.512], [1.153, 0.723, 15.836], [8.186, 6.908, 23.178], [7.04, 8.664, 23.604], [2.401, 3.651, 16.589], [4.333, 3.345, 19.403], [1.468, 10.479, 18.539], [4.178, 6.908, 21.593], [9.482, 5.156, 23.543], [4.178, 3.408, 21.595], [1.459, 3.409, 21.782], [9.482, 8.653, 23.546], [10.24, 7.332, 17.525], [8.216, 9.032, 19.157], [5.393, 9.146, 19.892], [3.663, 1.402, 16.305], [8.316, 8.497, 17.012], [-0.026, 2.933, 17.574], [6.708, 6.911, 21.794], [6.804, 0.113, 19.416], [6.668, 5.092, 17.486], [5.719, 6.014, 15.632], [6.482, 0.635, 17.559], [9.547, 1.941, 14.034], [2.791, 6.939, 16.081], [5.769, 10.067, 13.041], [5.595, 1.653, 20.009], [9.602, 1.522, 11.472], [2.929, 7.353, 13.646], [5.191, 3.706, 17.608], [6.439, 8.768, 16.464], [3.473, 10.352, 12.327], [5.106, 6.651, 18.073], [3.934, 9.445, 17.544], [2.607, 2.496, 13.711], [1.428, 8.946, 16.753], [8.312, 1.929, 16.324], [6.084, 1.22, 14.842], [7.891, 6.689, 18.035], [4.369, 3.485, 15.255], [1.188, 0.609, 13.535], [0.758, 5.228, 16.245], [2.917, 4.832, 19.282], [7.344, 5.613, 13.733]]}, "run_times": ["melt and quench of 2 cells with the learned potential PET-MAD, 64 runs (163 atoms): 2,123 to 6,211 s each on 4 vCPUs (AMD EPYC, Intel Xeon).", "r²SCAN relaxation, 128 runs (163 atoms): 343 to 2,501 s each on 16 vCPUs (AMD EPYC, Intel Xeon).", "HSE06 single point, 4 runs (163 atoms): 776 to 2,224 s each on 16 vCPUs (AMD EPYC, Intel Xeon)."]}